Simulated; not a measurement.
{"formula": "Tl2TeBr6", "space_group": "P4/mnc", "property": "relaxed structure and ground state", "method": {"name": "PBE", "program": "VASP 6.6.1", "in_general": "The crystal is relaxed with density functional theory in VASP, a plane-wave PAW code, using PBE, a GGA functional, with spin. DFT starts from a learned potential's guess (PET-MAD or PET-OMat) where that lies near the starting structure, and from the starting structure too where the guess goes far. A few collinear magnetic orders are tried wherever a moment survives, and the relaxation keeps the starting symmetry unless such an order lowers it. All this is at 0 K, for perfectly ordered crystals, without zero-point energy, spin–orbit coupling, a Hubbard U or long-range dispersion forces. VASP gives the energies, forces and stresses, and our own optimiser moves the atoms and the cell, with the stress corrected for the finite cutoff.", "caveats": ["Spin–orbit coupling, which is left out, may narrow this gap. In our tests on 202 insulators with thallium, pooled over methods from PBE and r²SCAN to hybrids and G₀W₀, it took 0.15 eV off the gap in the median, and up to 1.0."]}, "values": {"volume_Å3_per_atom": 36.16, "density_g_per_cm3": 5.18, "formation_energy_eV_per_atom": -0.625, "band_gap_eV": 2.2, "least_direct_gap_eV": 2.36, "magnetic_order": "none"}, "structure": {"cell": {"a": 7.59, "c": 11.299}, "sites": [["Tl", "4d", 0, 0.5, 0.25], ["Te", "2a", 0, 0, 0], ["Br", "4e", 0, 0, 0.2427], ["Br", "8h", 0.1916, 0.3054, 0]], "relaxed_in": "PBE", "starting_structure": "a measured one from the Crystallography Open Database", "before_relaxation": {"space_group": "P4/mnc", "cell": {"a": 7.468, "c": 10.682}, "sites": [["Tl", "4d", 0, 0.5, 0.25], ["Te", "2a", 0, 0, 0], ["Br", "4e", 0, 0, 0.255], ["Br", "8h", 0.2292, 0.2883, 0]]}}, "measured": ["Measured at an unlisted temperature: a = 7.468 Å and c = 10.682 Å (Journal of Alloys and Compounds 367, 115, 2004; COD 1533512). The relaxed volume is 9.3% larger. In the measured cell, the relaxed fractional coordinates put the farthest atom 0.31 Å from its measured place."], "notes_on_the_results": {"notes": ["Relaxed Tl₂TeBr₆: space group P4/mnc, 18 atoms in the primitive cell, 36.16 Å³ per atom, 5.18 g/cm³", "Neighbours: Tl has 8 Br (4 at 3.50 and 4 at 3.80 Å) [distorted TlBr₈ cube; 4 more Br at 4.34 Å]. Te has 6 Br at 2.74 Å [TeBr₆ octahedron]. Br1 has 1 Te at 2.74 Å and 4 Tl at 3.80 Å. Br2 has 1 Te at 2.74 Å and 2 Tl at 3.50 Å.", "DFT ends in this structure both from the starting structure and from a learned potential's guess.", "Formation energy: −0.625 eV per atom, from hcp Tl (space group P6_3/mmc), trigonal Te (space group P3_121) and solid Br₂ (space group Cmce).", "Magnetism: no moments survive from a start with parallel spins.", "Band gap (PBE): 2.20 eV, indirect, from a point near k = (0.08, 0, 0) to R. The least direct gap is 2.36 eV, at a point near k = (0.41, 0, 0.42). Spin–orbit coupling, which is left out, may narrow this gap. In our tests on 202 insulators with thallium, pooled over methods from PBE and r²SCAN to hybrids and G₀W₀, it took 0.15 eV off the gap in the median, and up to 1.0. Here k is in the reciprocal axes of the conventional cell."]}, "run_times": {"this_calculation": ["VASP, PBE single point, 2 runs (18 atoms, 8 k-points, spin-polarised, light settings): 47 to 50 s each on 32 vCPUs (AMD EPYC).", "The learned potential PET-OMat, finite-difference Hessian to precondition DFT's relaxation, 3 runs (18 atoms): 10 to 11 s each on 4 vCPUs (AMD EPYC), summing to 32 s.", "VASP, PBE relaxation, 3 runs (18 atoms): from 1.9 min (8 k-points, 5 steps) to 2.9 min (36 k-points, 3 steps) on 32 vCPUs, summing to 7.1 min.", "VASP, PBE single point with band energies (18 atoms, 18 k-points, bands at 88 k-points): 4.5 min on 32 vCPUs (AMD EPYC).", "Together these used 7.1 vCPU-hours."]}}